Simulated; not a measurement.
{"formula": "InGa3N4", "space_group": "P3m1", "property": "point defect", "of": {"defect": "N on In's site"}, "method": {"name": "HSE06 supercell at one k-point, with the atoms held where r²SCAN left them after a search in PBEsol, and corrected for its size", "program": "VASP 6.6.1, with our DFT code for the band gap and the permittivities, and pydefect 0.10.1 for the correction"}, "notes": ["Charges from +2 to −2 were calculated, in a supercell of 72 atoms whose images lie 9.8 Å apart. There, at one mean-value k-point, away from Γ, VASP relaxed 19 defect structures with PBEsol, and then, with r²SCAN, the best at each charge that the defect held. A relaxation stops, often at its first step in the second functional, once it is predicted to gain under 4 meV more in the first or 8 meV in the second, and that gain is counted. One that runs out of steps may have up to 50 meV left. The size correction (after Kumagai and Oba) uses a static permittivity of 10.8 to 11.2 by axis.", "Only the nearest neighbours are listed, so longer bonds may be left out."], "caution": "Some of these results are doubtful; see the notes after them.", "values": {"host_band_gap_eV": 1.86, "stable_charges": [2, 1, 0], "transition_levels": [{"charges": "+2/+1", "above_valence_band_eV": 0.39, "below_conduction_band_eV": 1.47}, {"charges": "+1/0", "above_valence_band_eV": 1.36, "below_conduction_band_eV": 0.5}]}, "structure": {"cell": {"a": 3.267, "c": 10.718}, "sites": [["In", "1a", 0, 0, 0], ["Ga", "1a", 0, 0, 0.4997], ["Ga", "1b", "1/3", "2/3", 0.2605], ["Ga", "1b", "1/3", "2/3", 0.7387], ["N", "1a", 0, 0, 0.2031], ["N", "1a", 0, 0, 0.6814], ["N", "1b", "1/3", "2/3", 0.4422], ["N", "1b", "1/3", "2/3", 0.9181]], "relaxed_in": "r²SCAN", "starting_structure": "a calculated one from the Alexandria database"}, "ground_state": {"method": "r²SCAN", "program": "our DFT code", "energy_above_hull_meV_per_atom": 64, "magnetic_order": "none"}, "notes_on_the_results": {"notes": ["VASP then ran HSE06 on three of the defect's structures and on the perfect cell, with the atoms held. Those are the states that were stable in r²SCAN or might become so, and the hybrid hasn't tested any other charge. The valence-band top is the perfect cell's highest level, moved by r²SCAN's step from its k-point to the true top, and the gap of 1.9 eV is HSE06's by our DFT code.", "As the Fermi level rises through the gap, the defect's charge goes from +2 to +1, then 0. (+2/+1) lies 0.39 eV above the valence-band top and 1.47 eV below the conduction-band bottom. (+1/0) lies 1.36 eV above the valence-band top and 0.50 eV below the conduction-band bottom. No negative state was found to be stable in the gap.", "Counting from the valence-band top, the study from r²SCAN's energies, in the same gap, has (+2/+1) at 0.44 eV; (+1/0) at 1.30 eV.", "At a charge of +2, it has 3 N at 1.36 Å, where In had 4 N at 2.08 to 2.18 Å (of which 1 N is now 2.94 Å away), and lies 0.7 Å off the site. At a charge of +1, with one unpaired electron and 51% of the atoms' spin on one N, it has 3 N at 1.40 Å, where In had 4 N at 2.08 to 2.18 Å (of which 1 N is now 2.92 Å away), and lies 0.7 Å off the site. At a charge of 0, it has 3 N at 1.40 Å, where In had 4 N at 2.08 to 2.18 Å (of which 1 N is now 2.98 Å away), and lies 0.7 Å off the site.", "At a charge of +2, HSE06 leaves a force of 0.9 eV/Å, net of any in the perfect cell, on an atom, so that state might gain up to some tenths of an eV by relaxing.", "The remaining notes are on the crystal's structure and ground state.", "At its size, the gap in r²SCAN is typically 20 to 40% too narrow, by our tests, and can be under half the real one."], "on_the_method": {"known_error": "This sort of defect wasn't checked systematically, but donors' levels deeper than 0.1 eV were 0.3 eV from measured ones on average, and anion vacancies' 0.5 eV."}}, "run_times": {"this_property": ["Our DFT code, r²SCAN single point (8 atoms, 144 k-points): 4 s on 4 vCPUs (AMD EPYC).", "Our DFT code, HSE06 single point (8 atoms, 192 k-points): 21 s on 16 vCPUs (AMD EPYC).", "Our DFT code, r²SCAN single point with band energies (8 atoms, 225 k-points, bands at 4 k-points): 5 s on 4 vCPUs (AMD EPYC).", "Our DFT code, r²SCAN DFPT Γ-point phonons, permittivity and Born charges with their ground state (8 atoms, 225 k-points, 972-point k-mesh for the density and further k-points of its own for the field's response): 68 s on 16 vCPUs (AMD EPYC).", "pydefect, finite-size charge corrections, 20 runs: 2 to 3 s each on 4 vCPUs (AMD EPYC), summing to 46 s.", "Its runs, timed or not, include those on the perfect crystal, and the semilocal search for the defect's structures."]}}